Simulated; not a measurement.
{"formula": "Sr3Pt8Ag", "space_group": "R3m", "property": "orbital make-up of the electronic states", "method": {"name": "r²SCAN, with Löwdin's projections of the states", "program": "our DFT code", "known_error": "In our tests on 61 crystals, our DFT code and VASP agreed within 0.05 eV on a centre and 1 point on a share nine times in ten, but another choice of orbitals often changes a share by 10 to 60% of itself, and typically moves a centre by 0.1 eV, or by 0.3 for an early metal's d and 0.7 for a metal's p."}, "notes": ["Our DFT code projects the states on free atoms' orbitals, made orthogonal by Löwdin's method, and our own script averages over energy, so counts and shares are approximate.", "A shell's centre is the mean energy of the middle 80% of its filled states, over all its element's atoms, and its marks are the means around their 10% and 90% points. Its count includes its share of the bonds, so a formally empty shell has one too.", "Energies are from the Fermi level, and states are counted down to −12 eV. A shell may have gaps between its marks, so its centre is a mean and needn't be a level. Weight in a distant band can pull a mark far out, and the centre too.", "Densities of states are of both spins, and are converged to about 5%, except beside narrow peaks and in dips. Those at the Fermi level are averaged over about 0.1 eV, so beside a steep edge they take in its tail.", "The rest of the states lies in shells that aren't named, such as most elements' outer s, or in no orbital, as between the atoms. Most metals' empty p shells aren't projected on, so their neighbours' counts and shares take in part of that weight.", "The empty d shell of Sr is projected on for the shares, and not for the counts.", "The d shell of Sr is wide enough to take in part of the neighbours' states, so its weight at the Fermi level can be too high.", "These states are calculated without spin–orbit coupling, which would split Pt 5d."], "structure": {"cell": {"a": 5.458, "c": 26.777}, "sites": [["Sr", "3a", 0, 0, 0], ["Sr", "3a", 0, 0, 0.128], ["Sr", "3a", 0, 0, 0.5085], ["Pt", "3a", 0, 0, 0.3156], ["Pt", "3a", 0, 0, 0.8159], ["Pt", "9b", 0.1676, 0.8324, 0.3979], ["Pt", "9b", 0.1664, 0.8336, 0.9005], ["Ag", "3a", 0, 0, 0.6311]], "relaxed_in": "r²SCAN", "starting_structure": "a calculated one from the Alexandria database"}, "values": {"filled_shells": {"Pt 5d": {"electrons_per_atom": 9.1, "centre_eV": -3.09, "lower_mark_eV": -5.2, "upper_mark_eV": -1.2}, "Ag 4d": {"electrons_per_atom": 9.9, "centre_eV": -4.27, "lower_mark_eV": -5.1, "upper_mark_eV": -2.8}}, "states_at_the_fermi_level_per_eV_per_atom": 0.58, "mean_states_per_eV_per_atom_in_ranges_from_the_fermi_level": {"−1.5 to 0 eV": 0.67, "−0.3 to 0 eV": 0.47, "0 to 0.3 eV": 0.54, "0 to 1.5 eV": 0.38}, "shares_at_the_fermi_level_percent": {"Pt 5d": 65, "Sr 4d": 12, "the rest": 23}, "states_at_the_fermi_level_per_eV_per_atom_of_its_element": {"Sr 4d": 0.28, "Pt 5d": 0.57, "Ag 4d": 0.023}}, "ground_state": {"method": "r²SCAN", "program": "our DFT code", "energy_above_hull_meV_per_atom": 0, "magnetic_order": "none"}, "notes_on_the_results": {"notes": ["Within 1.5 eV of the Fermi level the density of states, per eV and atom and averaged over about 0.1 eV, is highest (1.89) at the lower end of that range. Within 1.5 eV of the Fermi level it is lowest (0.18) at +1.05 eV."]}, "run_times": {"this_property": ["Our DFT code, r²SCAN single point with density of states, 2 runs (12 atoms, 8×8×8 k-mesh, 14×14×14 k-mesh for the density of states): 89 s to 1.7 min each on 16 vCPUs (AMD EPYC).", "Of these, the runs added for the analysis of the shells (methods run: r²SCAN) used 24 vCPU-minutes.", "Of these, the runs added for the analysis of the Fermi level (methods run: r²SCAN) used 27 vCPU-minutes.", "A calculation may also rest on runs that weren't added for it."]}}